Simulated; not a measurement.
{"formula": "Si2(CN2)N2", "space_group": "Aea2", "property": "vacancy", "of": {"defect": "C vacancy", "charge": 0}, "method": {"name": "r²SCAN supercell, relaxed in a fixed cell", "program": "dft", "known_error": "In 25 pure metals the vacancy's energy was 0.3 eV from the measured one on average and up to 1.1 eV off, and five vacancies other than O's in compounds with a gap were 0.2 to 1.1 eV too low; no alloy or metallic compound was checked, and of magnetic compounds only two oxides, whose O vacancies were 0.3 and 0.9 eV too high."}, "notes": ["It is in a supercell of 84 atoms that repeats every 10.9 Å.", "Only the neutral defect was calculated, though in a crystal with a gap a charged one may cost less.", "The remaining notes are on the crystal's structure and ground state.", "The gap in r²SCAN is typically 20 to 30% too narrow, by our tests."], "caution": "Some of these results are doubtful; see the notes after them.", "values": {"formation_energy_with_its_atom_put_in_its_element_eV": 4.26, "the_same_with_no_atom_moved_eV": 8.21, "element_as": "graphite (space group P6_3/mmc)", "change_of_net_moment_muB": 0.0}, "structure": {"cell": {"a": 5.469, "b": 13.925, "c": 4.85}, "sites": [["Si", "8b", 0.0971, 0.2023, 0], ["C", "4a", 0, 0, 0.0489], ["N", "8b", 0.0286, 0.0856, 0.0551], ["N", "8b", 0.1257, 0.2281, 0.6543]], "relaxed_in": "r²SCAN", "starting_structure": "a calculated one from the Materials Project"}, "ground_state": {"method": "r²SCAN", "program": "dft", "energy_above_hull_meV_per_atom": 85, "magnetic_order": "none"}, "notes_on_the_results": {"notes": ["Relaxing moves the nearest atoms: 2 N by 0.11 to 0.60 Å inwards. That counts only the distance from the site, and the whole move is up to 1.49 Å. The distances that shorten by 0.4 Å or more, to under 3.6 Å, are 1 N–N from 2.40 to 1.17 Å, 1 N–Si from 4.08 to 2.76 Å, 1 C–N from 3.94 to 3.14 Å, 1 N–N from 4.36 to 3.26 Å, 1 C–N from 3.98 to 3.37 Å, 1 N–N from 4.92 to 3.40 Å and 1 more, which may include new bonds.", "The crystal's gap in r²SCAN is 4.93 eV, and the vacancy leaves 1.0 electrons in it, about 1.7 eV above the valence band, and 1.0 electrons in it, about 2.1 eV above the valence band, and 4.0 empty states in it, about 4.0 eV above the valence band (from 3.7 to 4.3 eV in this cell).", "A learned potential (PET-OMat) gave DFT its first guess. It also pushed the atoms around this vacancy to look for other minima, and found three low ones. One of those led DFT to the form that counts. Such a search can miss a still lower one. A further starting structure for DFT had a new bond between two of the vacancy's anions. That gave no clearly lower form. Also relaxed: the same site from another pushed guess, 0.02 eV higher (its largest move is N's 1.58 Å, its shortest new contact is N–N at 1.17 Å and its highest filled level lies about 2.2 eV above the valence band); the same site from its first guess, 0.37 eV higher (its largest move is N's 0.87 Å, its shortest new contact is N–N at 1.19 Å and its highest filled level lies about 2.0 eV above the valence band); the same site from the undistorted crystal, 1.02 eV higher (its largest move is N's 1.01 Å, its shortest new contact is N–N at 1.16 Å and its highest filled level lies about 2.2 eV above the valence band).", "The crystal lies above a mixture that has elemental C, so C's chemical potential in it may be above the element's, which would raise the energy by as much."]}, "run_times": {"this_property": ["The learned potential PET-OMat, relaxations of a supercell with a vacancy (83 atoms, 1 defect position): 4.0 min on 16 vCPUs (AMD EPYC).", "r²SCAN relaxation in a fixed cell, 10 runs (8 k-points): from 22 s (84 atoms, 6 steps) to 82 s (83 atoms, spin-polarised, 9 steps) on 16 vCPUs (AMD EPYC), summing to 9.0 min.", "r²SCAN single point, 15 runs (83 atoms, spin-polarised): from 25 s (8 k-points) to 62 s (16 k-points) on 16 vCPUs (AMD EPYC), summing to 8.6 min.", "r²SCAN single point, 2 runs (14 atoms): 8 s (48 k-points) and 9 s (96 k-points) on 4 vCPUs (AMD EPYC).", "Together these used 5.8 vCPU-hours.", "Its runs, timed or not, include those on the perfect crystal, but not any shared ones behind its element's energy."]}}